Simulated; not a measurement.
{"formula": "Mg3Sn4", "space_group": "R-3m", "property": "Bader charges", "method": {"name": "r²SCAN, with Bader's analysis of the density", "program": "our DFT code", "known_error": "In our tests on over 100 crystals, our DFT code's and VASP's mean charges of an element differed by 0.01 e in the median, and by about 0.3 e at most, in perchlorates, where our DFT code's match a calculation with all the electrons."}, "notes": ["Sites are numbered by element in the order of the structure's list, and are given only where an element's atoms differ by 0.05 e or more.", "A Bader charge is not an oxidation state: in a salt it's usually smaller, and in an alloy it also counts how the atoms share the space.", "Our own script averages the atoms' charges, and gives any maximum of the density on a bond between two like atoms of a non-metal or metalloid to those atoms.", "Electrons between the atoms, as in an electride, count as an atom's unless the density has a maximum there.", "The values leave out spin–orbit coupling.", "The remaining notes are on the crystal's structure and ground state.", "r²SCAN puts grey tin, the reference for Sn, about 0.1 eV per atom too far below white tin, the metal (against the real difference in Mehl et al., arXiv:2010.07168). So a metal's formation energy can be about 0.1 eV too high for each Sn atom, as our fit to measured intermetallics also finds, with a wide scatter. That changes its energy above the hull only where elemental Sn is a competing phase."], "structure": {"cell": {"a": 5.028, "c": 24.267}, "sites": [["Mg", "3a", 0, 0, 0], ["Mg", "6c", 0, 0, 0.2526], ["Sn", "6c", 0, 0, 0.1296], ["Sn", "6c", 0, 0, 0.3803]], "relaxed_in": "r²SCAN", "starting_structure": "a calculated one from the Alexandria database"}, "values": {"mean_charges_e": {"Mg": 1.51, "Sn": -1.13}, "charges_of_unlike_sites_e": {"Sn1": -0.84, "Sn2": -1.43}, "mean_basin_volumes_Å3": {"Mg": 7.3, "Sn": 38.8}}, "ground_state": {"method": "r²SCAN", "program": "our DFT code", "energy_above_hull_meV_per_atom": 153, "magnetic_order": "none"}, "run_times": {"this_property": ["Our DFT code, r²SCAN single point with Bader charges (7 atoms, 500 k-points): 17 s on 4 vCPUs (AMD EPYC)."]}}